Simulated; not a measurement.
{"formula": "YFe8Al4", "space_group": "I4/mmm", "property": "electric field gradients and quadrupole couplings", "method": {"name": "r²SCAN", "program": "dft", "known_error": "In our tests on 74 crystals, none a known magnet or with a U, 83 quadrupole couplings lay typically 10% from the measured ones, but small ones can be far off, and in four salts with nearly degenerate d orbitals Fe's Mössbauer splittings were mostly 1.6 to 3 times too large."}, "notes": ["The gradients are for atoms at rest. Vzz is the tensor's principal value of largest size. A coupling is the size of eQVzz/h, for the isotope's tabulated quadrupole moment Q (Stone, IAEA, INDC(NDS)-0833, 2021). A site's number counts its element's sites in the structure's order.", "The gradients are those of the magnetic state, whose order, uneven filling of the orbitals or slight distortion can give a site a gradient or an asymmetry that the structure's symmetry forbids. Where it makes a site's atoms differ, the largest is given. An NQR line leaves out the hyperfine field of that order, which would split it.", "The remaining notes are on the crystal's structure and ground state.", "r²SCAN puts the magnetic metals Cr, Fe and Co too low in energy beside many of their compounds, so one that has been made can seem unstable, most of all where that element is among its competing phases.", "r²SCAN can give a metal moments that are too large, or that the real one lacks, and can choose the wrong order."], "caution": "Some of these results are doubtful; see the notes after them.", "values": {"sites": {"Y": {"Vzz_1e21_V_per_m2": -1.66, "asymmetry": 0.0}, "Fe1": {"Vzz_1e21_V_per_m2": -7.48, "asymmetry": 0.1}, "Fe2": {"Vzz_1e21_V_per_m2": -8.08, "asymmetry": 0.73}, "Al": {"Vzz_1e21_V_per_m2": -1.46, "asymmetry": 0.83, "Vzz_axis": "at right angles to c", "isotope": "27Al", "quadrupole_coupling_size_MHz": 5.19, "highest_NQR_line_MHz": 1.41}}}, "structure": {"cell": {"a": 8.56, "c": 4.972}, "sites": [["Y", "2a", 0, 0, 0], ["Fe", "8f", 0.25, 0.25, 0.25], ["Fe", "8j", 0.2773, 0.5, 0], ["Al", "8i", 0.3471, 0, 0]], "relaxed_in": "r²SCAN", "starting_structure": "a calculated one from the Materials Project"}, "ground_state": {"method": "r²SCAN", "program": "dft", "energy_above_hull_meV_per_atom": 80, "magnetic_order": "ferromagnetic"}, "notes_on_the_results": {"notes": ["By Löwdin's projections, Al's p orbital along the axis of Vzz holds 0.93 electrons, and the two across it 0.82 each on average. These counts move charge from anions to cations, so they compare only between sites with like neighbours, and to about 0.03 electron. In our tests an imbalance of under 0.2 electron followed the gradient poorly.", "At Y, Fe1 and Fe2, a coarser mesh of k-points may change the gradient by up to a quarter, or by 0.04 × 10²¹ V/m² where it is small.", "Where the asymmetry is near 1, Vzz's sign and axis say little."]}, "run_times": {"this_property": ["r²SCAN single point with electric field gradients, 2 runs (13 atoms, spin-polarised): 22 s (500 k-points) and 41 s (1,215 k-points) on 16 vCPUs (AMD EPYC).", "r²SCAN single point (13 atoms, 500 k-points, spin-polarised): 31 s on 16 vCPUs (AMD EPYC).", "Together these used 25 vCPU-minutes."]}}